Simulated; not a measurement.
{"material": "Rh(001) on Ta₃N₅(011) (pseudobrookite structure)", "family": "metal films on covalent crystals", "design": {"metal": "Rh(001)", "substrate": "Ta3N5(011)"}, "interface": "Rh(001) on Ta₃N₅(011) (pseudobrookite structure)", "metal_structure": "fcc", "model": "A clean film on a clean face, at 0 K. It is strained to a common cell with at least six of its atoms to a layer, and never to a smaller one or a multiple of that, even where the two lattices match, so it usually meets the face at many different sites. The work of adhesion is the work to part them, or twice the metal's surface energy if that is less. The contact angle follows from it by the Young–Dupré equation.", "method": "r²SCAN+rVV10 with PAW at 450 eV, in the DFT code. The learned potential PET-MAD searched for the face's reconstruction and the film's placing, and DFT relaxed the lowest that it found, with the ceramic's lower half held and the film's outer layers rigid. There is no dipole correction. Each material's crystal and surface energy, and an insulator's band edges, were calculated once beforehand, and aren't among this design's timed runs.", "check_against_measurements": {"summary": "This method failed its check. The work of adhesion was compared with published wetting, mostly read at second hand. Nearly all is of liquid drops, whose works were divided by 0.78, the median ratio of the liquids' measured tensions to the calculated surface energies. On 27 pairs, changes were 0.65 J/m² off, where 0.45 was allowed and predicting none gives 0.61, and the values were 0.7 J/m² too high on average, perhaps because the measured faces were oxidised. Changes of metal on one crystal were 0.44 off, against 0.70, and changes of crystal 0.92, against 0.36. The angle was not scored, and the height and the barrier are unchecked. Only six of the listed crystals were compared, and no film of Sb, Bi or a compound.", "properties": {}}, "warnings": ["To fit the cell, the film is strained by over 7% in one direction, far more than a thick film would hold. The work to part is that strained film's, while the metal's surface energy, which sets the contact angle and caps the work of adhesion, is the unstrained one.", "A barrier below about 1 eV may be no barrier at all, since r²SCAN's Fermi level stops near its own conduction edge, which lies up to 0.8 eV below HSE06's."], "caution": "Some of these results are doubtful; see the notes after them.", "work_of_adhesion_J_per_m2": 2.68, "work_to_part_J_per_m2": 2.68, "work_to_part_before_sides_relax_J_per_m2": 4.14, "work_to_part_by_PET_MAD_J_per_m2": 1.91, "given_back_as_sides_relax_J_per_m2": {"film": 0.5, "ceramic": 0.95}, "contact_angle_degrees": 97, "metal_surface_energy_J_per_m2": 3.08, "ceramic_surface_energy_mean_of_both_faces_J_per_m2": 1.81, "first_layer_above_highest_ceramic_atom_angstrom": 0.7, "first_layer_to_nearest_ceramic_atom": {"Rh–N": {"least_angstrom": 1.98, "mean_angstrom": 2.27, "film_atoms": 15, "film_atoms_near_the_least": 12, "near_means_within_angstrom": 0.35}, "Rh–Ta": {"least_angstrom": 2.52, "mean_angstrom": 2.82, "film_atoms": 15, "film_atoms_near_the_least": 11, "near_means_within_angstrom": 0.35}}, "in_the_top_angstrom_of_a_cell_of_the_bare_face": "2 N and 1 Ta", "area_angstrom2": 112.2, "film_principal_strains": [0.0829, -0.0372], "angle_as_laid_between_film_shortest_in_plane_bond_and_face_shortest_repeat_degrees": 0.0, "k_mesh": [3, 2, 1], "electron_barrier_with_HSE06_edges_eV": 0.54, "ceramic_HSE06_gap_on_its_mesh_eV": 2.29, "barrier_range_over_the_middle_atoms_eV": 0.9, "barrier_definition": "The bulk's HSE06 conduction edge, lined up on the electrostatic potential at the slab's middle atoms, less the slab's r²SCAN+rVV10 Fermi level. The range is the span of those atoms' line-ups. That span is between single sites of a thin, relaxed slab, and isn't the mean's error. In 173 test designs the innermost atoms alone moved the mean by at most about 0.25 eV.", "bulk_HSE06_and_r2SCAN_edges_seconds_on_16_CPUs": 50, "crystals": ["Ta₃N₅ is indexed in Cmcm, with a = 3.869 Å, b = 10.242 Å, c = 10.269 Å, as DFT relaxed it. It started from the Crystallography Open Database's entry 1005006, which PET-MAD relaxed first."], "structure_relaxed_by_PET_MAD": {"cell_angstrom": [[7.737, 0.0, 0.0], [0.0, 14.504, 0.0], [0.0, 0.0, 28.858]], "elements": ["N", "N", "Ta", "Ta", "N", "N", "N", "N", "Ta", "Ta", "N", "N", "Ta", "Ta", "N", "N", "N", "N", "Ta", "Ta", "N", "N", "Ta", "Ta", "N", "N", "N", "N", "Ta", "Ta", "N", "N", "N", "N", "Ta", "Ta", "N", "N", "N", "N", "Ta", "Ta", "N", "N", "Ta", "Ta", "N", "N", "N", "N", "Ta", "Ta", "N", "N", "Ta", "Ta", "N", "N", "N", "N", "Ta", "Ta", "N", "N", "N", "N", "Ta", "Ta", "N", "N", "N", "N", "Ta", "Ta", "N", "N", "Ta", "Ta", "N", "N", "N", "N", "Ta", "Ta", "N", "N", "Ta", "Ta", "N", "N", "N", "N", "Ta", "Ta", "N", "N", "Rh", "Rh", "Rh", "Rh", "Rh", "Rh", "Rh", "Rh", "Rh", "Rh", "Rh", "Rh", "Rh", "Rh", "Rh", "Rh", "Rh", "Rh", "Rh", "Rh", "Rh", "Rh", "Rh", "Rh", "Rh", "Rh", "Rh", "Rh", "Rh", "Rh", "Rh", "Rh", "Rh", "Rh", "Rh", "Rh", "Rh", "Rh", "Rh", "Rh", "Rh", "Rh", "Rh", "Rh", "Rh", "Rh", "Rh", "Rh", "Rh", "Rh", "Rh", "Rh", "Rh", "Rh", "Rh", "Rh", "Rh", "Rh", "Rh", "Rh"], "positions_angstrom": [[3.867, 0.486, 5.5], [7.736, 0.486, 5.5], [1.933, 0.305, 6.056], [5.802, 0.305, 6.056], [7.736, 6.814, 6.424], [3.868, 6.814, 6.424], [1.934, 9.302, 6.699], [5.802, 9.302, 6.699], [7.737, 8.591, 7.091], [3.868, 8.591, 7.091], [1.933, 13.097, 6.981], [5.802, 13.097, 6.981], [1.934, 11.202, 7.47], [5.802, 11.202, 7.47], [7.736, 3.656, 7.608], [3.868, 3.656, 7.608], [7.737, 10.793, 7.864], [3.868, 10.793, 7.864], [1.933, 3.276, 8.118], [5.802, 3.276, 8.118], [1.933, 1.162, 7.839], [5.802, 1.162, 7.839], [7.736, 5.824, 8.02], [3.868, 5.824, 8.02], [1.934, 5.338, 8.497], [5.802, 5.338, 8.497], [7.737, 7.782, 8.84], [3.868, 7.782, 8.84], [1.934, 14.047, 8.973], [5.802, 14.047, 8.973], [1.934, 11.832, 9.39], [5.802, 11.832, 9.39], [7.737, 13.71, 9.492], [3.868, 13.71, 9.492], [7.737, 11.438, 9.862], [3.868, 11.438, 9.862], [1.933, 3.105, 10.029], [5.802, 3.105, 10.029], [7.737, 5.566, 10.435], [3.868, 5.566, 10.435], [1.934, 5.056, 10.703], [5.803, 5.056, 10.703], [0.0, 9.701, 10.712], [3.869, 9.701, 10.712], [0.0, 7.664, 10.85], [3.869, 7.664, 10.85], [1.934, 0.124, 11.139], [5.803, 0.124, 11.139], [1.934, 7.185, 11.331], [5.803, 7.185, 11.331], [-0.01, 14.17, 11.611], [3.883, 14.167, 11.639], [0.014, 12.139, 11.788], [3.882, 12.137, 11.799], [1.924, 2.21, 11.828], [5.796, 2.239, 11.832], [7.724, 1.735, 12.155], [3.859, 1.728, 12.162], [1.894, 4.165, 12.471], [5.812, 4.132, 12.454], [7.755, 10.374, 12.624], [3.898, 10.371, 12.628], [7.751, 8.162, 12.944], [3.872, 8.15, 12.97], [1.959, 10.079, 13.121], [5.823, 10.053, 13.182], [1.933, 7.831, 13.46], [5.817, 7.813, 13.452], [7.655, 14.086, 13.649], [3.99, 14.074, 13.705], [1.904, 1.956, 14.002], [5.784, 1.94, 14.083], [7.728, 1.501, 14.512], [3.82, 1.5, 14.51], [1.925, 6.122, 14.45], [5.851, 6.045, 14.291], [1.916, 4.081, 14.428], [5.725, 3.995, 14.468], [7.743, 11.06, 14.661], [3.93, 11.065, 14.705], [7.739, 3.625, 15.033], [3.818, 3.632, 14.893], [1.965, 10.627, 15.164], [5.833, 10.481, 15.254], [1.844, 8.637, 15.373], [5.888, 8.488, 15.417], [7.725, 13.036, 15.236], [3.981, 13.055, 15.341], [1.971, 12.699, 15.572], [5.87, 12.52, 15.883], [7.536, 0.451, 16.244], [3.941, 0.558, 16.288], [1.96, 6.876, 16.323], [5.871, 6.603, 16.19], [7.845, 6.136, 16.843], [3.916, 6.479, 16.555], [9.335, 19.401, 17.886], [9.419, 16.812, 17.803], [9.59, 14.692, 16.503], [9.497, 12.074, 17.513], [9.535, 23.824, 17.405], [6.922, 18.682, 16.968], [6.863, 16.235, 17.648], [6.842, 13.474, 17.689], [6.993, 10.696, 17.821], [7.282, 22.399, 17.861], [12.018, 19.327, 17.661], [12.006, 16.592, 17.706], [11.903, 13.662, 17.885], [11.969, 10.76, 17.831], [11.925, 22.566, 17.805], [10.753, 20.933, 19.597], [10.766, 18.064, 19.624], [10.716, 15.236, 19.632], [10.753, 12.233, 19.729], [10.762, 9.362, 19.719], [8.184, 20.929, 19.738], [8.139, 17.981, 19.71], [8.171, 15.001, 19.553], [8.186, 12.24, 19.699], [8.218, 9.424, 19.715], [5.621, 20.926, 19.527], [5.639, 18.0, 19.458], [5.58, 15.164, 19.656], [5.594, 12.228, 19.581], [5.63, 9.32, 19.61], [9.467, 19.495, 21.464], [9.467, 16.594, 21.464], [9.467, 13.694, 21.464], [9.467, 10.793, 21.464], [9.467, 22.396, 21.464], [6.888, 19.495, 21.464], [6.888, 16.594, 21.464], [6.888, 13.694, 21.464], [6.888, 10.793, 21.464], [6.888, 22.396, 21.464], [12.046, 19.495, 21.464], [12.046, 16.594, 21.464], [12.046, 13.694, 21.464], [12.046, 10.793, 21.464], [12.046, 22.396, 21.464], [10.756, 20.945, 23.358], [10.756, 18.045, 23.358], [10.756, 15.144, 23.358], [10.756, 12.243, 23.358], [10.756, 9.342, 23.358], [8.177, 20.945, 23.358], [8.177, 18.045, 23.358], [8.177, 15.144, 23.358], [8.177, 12.243, 23.358], [8.177, 9.342, 23.358], [5.598, 20.945, 23.358], [5.598, 18.045, 23.358], [5.598, 15.144, 23.358], [5.598, 12.243, 23.358], [5.598, 9.342, 23.358]]}, "structure_relaxed_by_DFT": {"cell_angstrom": [[7.737, 0.0, 0.0], [0.0, 14.504, 0.0], [0.0, 0.0, 28.858]], "elements": ["N", "N", "Ta", "Ta", "N", "N", "N", "N", "Ta", "Ta", "N", "N", "Ta", "Ta", "N", "N", "N", "N", "Ta", "Ta", "N", "N", "Ta", "Ta", "N", "N", "N", "N", "Ta", "Ta", "N", "N", "N", "N", "Ta", "Ta", "N", "N", "N", "N", "Ta", "Ta", "N", "N", "Ta", "Ta", "N", "N", "N", "N", "Ta", "Ta", "N", "N", "Ta", "Ta", "N", "N", "N", "N", "Ta", "Ta", "N", "N", "N", "N", "Ta", "Ta", "N", "N", "N", "N", "Ta", "Ta", "N", "N", "Ta", "Ta", "N", "N", "N", "N", "Ta", "Ta", "N", "N", "Ta", "Ta", "N", "N", "N", "N", "Ta", "Ta", "N", "N", "Rh", "Rh", "Rh", "Rh", "Rh", "Rh", "Rh", "Rh", "Rh", "Rh", "Rh", "Rh", "Rh", "Rh", "Rh", "Rh", "Rh", "Rh", "Rh", "Rh", "Rh", "Rh", "Rh", "Rh", "Rh", "Rh", "Rh", "Rh", "Rh", "Rh", "Rh", "Rh", "Rh", "Rh", "Rh", "Rh", "Rh", "Rh", "Rh", "Rh", "Rh", "Rh", "Rh", "Rh", "Rh", "Rh", "Rh", "Rh", "Rh", "Rh", "Rh", "Rh", "Rh", "Rh", "Rh", "Rh", "Rh", "Rh", "Rh", "Rh"], "positions_angstrom": [[3.867, 0.486, 5.5], [7.736, 0.486, 5.5], [1.933, 0.305, 6.056], [5.802, 0.305, 6.056], [7.736, 6.814, 6.424], [3.868, 6.814, 6.424], [1.934, 9.302, 6.699], [5.802, 9.302, 6.699], [7.737, 8.591, 7.091], [3.868, 8.591, 7.091], [1.933, 13.097, 6.981], [5.802, 13.097, 6.981], [1.934, 11.202, 7.47], [5.802, 11.202, 7.47], [7.736, 3.656, 7.608], [3.868, 3.656, 7.608], [7.737, 10.793, 7.864], [3.868, 10.793, 7.864], [1.933, 3.276, 8.118], [5.802, 3.276, 8.118], [1.933, 1.162, 7.839], [5.802, 1.162, 7.839], [7.736, 5.824, 8.02], [3.868, 5.824, 8.02], [1.934, 5.338, 8.497], [5.802, 5.338, 8.497], [7.737, 7.782, 8.84], [3.868, 7.782, 8.84], [1.934, 14.047, 8.973], [5.802, 14.047, 8.973], [1.934, 11.832, 9.39], [5.802, 11.832, 9.39], [7.737, 13.71, 9.492], [3.868, 13.71, 9.492], [7.737, 11.438, 9.862], [3.868, 11.438, 9.862], [1.933, 3.105, 10.029], [5.802, 3.105, 10.029], [7.737, 5.566, 10.435], [3.868, 5.566, 10.435], [1.934, 5.056, 10.703], [5.803, 5.056, 10.703], [0.0, 9.701, 10.712], [3.869, 9.701, 10.712], [0.0, 7.664, 10.85], [3.869, 7.664, 10.85], [1.934, 0.124, 11.139], [5.803, 0.124, 11.139], [1.934, 7.185, 11.331], [5.803, 7.185, 11.331], [-0.006, 14.157, 11.626], [3.88, 14.156, 11.653], [-0.019, 12.133, 11.786], [3.894, 12.134, 11.794], [1.923, 2.202, 11.821], [5.797, 2.222, 11.811], [7.722, 1.729, 12.139], [3.857, 1.723, 12.144], [1.893, 4.167, 12.446], [5.82, 4.13, 12.431], [7.738, 10.359, 12.628], [3.904, 10.363, 12.633], [7.745, 8.154, 12.938], [3.881, 8.148, 12.961], [1.958, 10.066, 13.108], [5.821, 10.014, 13.21], [1.938, 7.826, 13.44], [5.821, 7.81, 13.478], [7.72, 14.103, 13.65], [3.954, 14.091, 13.708], [1.897, 1.946, 13.974], [5.772, 1.906, 14.05], [7.711, 1.499, 14.536], [3.802, 1.493, 14.529], [1.932, 6.116, 14.414], [5.81, 6.028, 14.292], [1.909, 4.077, 14.378], [5.716, 3.981, 14.408], [7.745, 11.024, 14.65], [3.934, 11.04, 14.682], [7.731, 3.62, 14.966], [3.808, 3.625, 14.816], [1.969, 10.579, 15.164], [5.842, 10.442, 15.317], [1.845, 8.616, 15.362], [5.932, 8.438, 15.458], [7.74, 12.998, 15.192], [3.976, 13.019, 15.307], [1.974, 12.689, 15.536], [5.869, 12.514, 15.841], [7.506, 0.447, 16.246], [3.821, 0.553, 16.312], [1.954, 6.845, 16.289], [5.851, 6.506, 16.202], [7.858, 6.147, 16.85], [3.893, 6.454, 16.561], [9.286, 19.402, 17.856], [9.414, 16.791, 17.774], [9.523, 14.582, 16.63], [9.527, 12.025, 17.464], [9.532, 23.777, 17.367], [6.945, 18.631, 16.89], [6.835, 16.247, 17.58], [6.886, 13.478, 17.609], [7.011, 10.676, 17.781], [7.185, 22.511, 17.724], [12.017, 19.288, 17.627], [12.019, 16.63, 17.602], [11.892, 13.658, 17.814], [11.984, 10.709, 17.761], [11.924, 22.574, 17.753], [10.762, 20.866, 19.523], [10.746, 18.07, 19.576], [10.723, 15.254, 19.566], [10.762, 12.224, 19.683], [10.763, 9.336, 19.678], [8.182, 21.029, 19.625], [8.142, 17.972, 19.657], [8.177, 14.983, 19.503], [8.185, 12.24, 19.644], [8.227, 9.334, 19.694], [5.623, 20.944, 19.48], [5.635, 17.939, 19.435], [5.576, 15.135, 19.584], [5.591, 12.24, 19.51], [5.625, 9.338, 19.578], [9.468, 19.486, 21.402], [9.468, 16.585, 21.402], [9.468, 13.684, 21.402], [9.468, 10.784, 21.402], [9.468, 22.387, 21.402], [6.889, 19.486, 21.402], [6.889, 16.585, 21.402], [6.889, 13.684, 21.402], [6.889, 10.784, 21.402], [6.889, 22.387, 21.402], [12.047, 19.486, 21.402], [12.047, 16.585, 21.402], [12.047, 13.684, 21.402], [12.047, 10.784, 21.402], [12.047, 22.387, 21.402], [10.758, 20.936, 23.297], [10.758, 18.036, 23.297], [10.758, 15.135, 23.297], [10.758, 12.234, 23.297], [10.758, 9.333, 23.297], [8.178, 20.936, 23.297], [8.178, 18.036, 23.297], [8.178, 15.135, 23.297], [8.178, 12.234, 23.297], [8.178, 9.333, 23.297], [5.599, 20.936, 23.297], [5.599, 18.036, 23.297], [5.599, 15.135, 23.297], [5.599, 12.234, 23.297], [5.599, 9.333, 23.297]]}, "notes_on_the_results": {"warnings": ["The first layer's atoms have moved sideways against one another by 0.6 Å in rms, so that layer has turned or rearranged under the rest of the film, and the results are for that structure. In PET-MAD this placing takes 1.91 J/m² to part, against a median of 1.73 for all 16.", "Relaxed from where they part, the two sides would give 2.77 J/m². The work to part is less, since a side lies lower when it's relaxed as it was first made."]}, "run_times": ["search of a film's placings with PET-MAD (156 atoms): 297 s on 16 vCPUs (AMD EPYC).", "r²SCAN+rVV10 relaxation of a slab, 5 runs (60 to 156 atoms): 103 to 853 s each on 16 vCPUs (AMD EPYC, Intel Xeon).", "r²SCAN+rVV10 levels of a slab (156 atoms): 129 s on 16 vCPUs (Intel Xeon)."]}